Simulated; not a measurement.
{"formula": "LaPdZn6", "space_group": "P4/mmm", "property": "electric field gradients and quadrupole couplings", "method": {"name": "r²SCAN", "program": "our DFT code", "known_error": "In our tests on 74 crystals, 83 quadrupole couplings of various elements lay typically 10% from the measured ones, and within 25% four times in five, though small ones can be far off."}, "notes": ["The gradients are for atoms at rest. Vzz is the tensor's principal value of largest size. A coupling is the size of eQVzz/h, for the isotope's tabulated quadrupole moment Q (Stone, IAEA, INDC(NDS)-0833, 2021). A site's number counts its element's sites in the structure's order.", "The gradient at Pd is what is left of large parts that cancel. In our repeats of gradients over 0.3 × 10²¹ V/m² that passed our other checks, our DFT code's and VASP's sizes differed by over a quarter at 3 of 36 sites of Pd and 12 of 55 of Pt."], "caution": "Some of these results are doubtful; see the notes after them.", "values": {"sites": {"La": {"Vzz_1e21_V_per_m2": 4.86, "asymmetry": 0.0, "Vzz_axis": "along c", "isotope": "139La", "quadrupole_coupling_size_MHz": 24.2, "highest_NQR_line_MHz": 5.19}, "Pd": {"Vzz_1e21_V_per_m2": 1.14, "asymmetry": 0.0, "isotope": "105Pd", "quadrupole_coupling_size_MHz": 18.2, "highest_NQR_line_MHz": 5.45}, "Zn1": {"Vzz_1e21_V_per_m2": 3.67, "asymmetry": 0.0, "isotope": "67Zn", "quadrupole_coupling_size_MHz": 10.8, "highest_NQR_line_MHz": 3.25}, "Zn2": {"Vzz_1e21_V_per_m2": 2.64, "asymmetry": 0.12, "isotope": "67Zn", "quadrupole_coupling_size_MHz": 7.78, "highest_NQR_line_MHz": 2.33}}}, "structure": {"cell": {"a": 4.385, "c": 7.659}, "sites": [["La", "1a", 0, 0, 0], ["Pd", "1b", 0, 0, 0.5], ["Zn", "2h", 0.5, 0.5, 0.1584], ["Zn", "4i", 0, 0.5, 0.3271]], "relaxed_in": "r²SCAN", "starting_structure": "a calculated one from the Alexandria database"}, "ground_state": {"method": "r²SCAN", "program": "our DFT code", "energy_above_hull_meV_per_atom": 102, "magnetic_order": "none"}, "notes_on_the_results": {"notes": ["At Pd, Zn1 and Zn2, a coarser mesh of k-points may change the gradient by up to a quarter, or by 0.04 × 10²¹ V/m² where it is small."]}, "run_times": {"this_property": ["Our DFT code, r²SCAN single point with electric field gradients (8 atoms, 2,700 k-points): 10 s on 16 vCPUs (AMD EPYC).", "Our DFT code, r²SCAN single point with electric field gradients (8 atoms, 1,200 k-points): 45 s on 4 vCPUs (Intel Xeon).", "Together these used 5.7 vCPU-minutes."]}}